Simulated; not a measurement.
{"formula": "Na3OsO4(OH)2", "space_group": "P2_1/m", "property": "a calculation that gave no result", "of": {"calculation": "magnetocrystalline anisotropy", "settings": {"functional": "r2SCAN", "self-consistent": false}}, "method": {"name": "magnetocrystalline anisotropy, for the crystal as relaxed in r²SCAN", "program": "dft"}, "notes": ["The remaining notes are on the crystal's structure and ground state.", "The magnetic orders were compared without spin–orbit coupling, which is strong on Os, and can change which is lowest.", "r²SCAN can choose the wrong magnetic order, or give one to a crystal that really has none."], "caution": "The crystal's structure or ground state is in some doubt; see the notes after the results.", "structure": {"cell": {"a": 5.72, "b": 9.213, "c": 5.906, "beta": 118.01}, "sites": [["Na", "2e", 0.0179, 0.25, 0.4799], ["Na", "4f", 0.4542, 0.0726, 0.2492], ["Os", "2e", 0.7824, 0.25, 0.8789], ["O", "2e", 0.1322, 0.25, 0.0166], ["O", "2e", 0.4634, 0.25, 0.6077], ["O", "4f", 0.1776, 0.5821, 0.3541], ["O", "4f", 0.2572, 0.6085, 0.9283], ["H", "4f", 0.0149, 0.5288, 0.2505]], "relaxed_in": "r²SCAN", "starting_structure": "a measured one from the Crystallography Open Database"}, "ground_state": {"method": "r²SCAN", "program": "dft", "energy_above_hull_meV_per_atom": 0, "magnetic_order": "antiferromagnetic"}, "notes_on_the_results": {"notes": ["The anisotropy is not settled, since second variation couldn't be solved, and self-consistent runs alone aren't made for an order of so low a symmetry. The finest k-mesh has 36 points, with a smearing of 0.05 eV.", "The remaining notes are on the crystal's structure and ground state.", "Without a U, the gap in r²SCAN of a compound with moments on an open d shell can be several times too narrow."]}, "run_times": {"this_calculation": ["r²SCAN single point with force-theorem magnetic anisotropy, stopped by an error (48 atoms, 36 k-points, spin-polarised): 1.8 min on 16 vCPUs (AMD EPYC).", "r²SCAN single point (48 atoms, 36 k-points, spin-polarised): 50 s on 16 vCPUs (AMD EPYC).", "pymatgen, Ewald sums of magnetic dipoles: 1 s on 4 vCPUs (Intel Xeon).", "Together these used 42 vCPU-minutes."]}}